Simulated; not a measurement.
{"formula": "Sc3CSb", "space_group": "Pm-3m", "property": "phonon-limited electrical resistivity", "method": {"name": "An attempt at harmonic phonons and their coupling to the electrons by linear response in PBEsol, with spin–orbit coupling, and then at the Boltzmann equation, whose result our own script scales to the converged plasma energy", "program": "dft"}, "notes": ["The second relaxation has no spin–orbit coupling.", "It's in PBEsol since we don't run r²SCAN's linear response with spin–orbit coupling."], "caution": "Some of these results are doubtful; see the notes after them.", "structure": {"cell": {"a": 4.513}, "sites": [["Sc", "3c", 0, 0.5, 0.5], ["C", "1b", 0.5, 0.5, 0.5], ["Sb", "1a", 0, 0, 0]], "relaxed_in": "r²SCAN", "starting_structure": "a calculated one, made by putting other elements into a structure from the Materials Project or the Crystallography Open Database and relaxing it with the learned potential PET-OMat"}, "values": {"resistivity_300K_microohm_cm": null}, "ground_state": {"method": "r²SCAN", "program": "dft", "energy_above_hull_meV_per_atom": 0, "magnetic_order": "none"}, "notes_on_the_results": {"notes": ["No value is given. In PBEsol it has an imaginary harmonic phonon, of 2.8i meV at q = (0.5, 0.5, 0) in the reciprocal axes of the cell that is given, but the energy's curvature along that mode is only −0.082 eV/Å². That is small enough to be an error of the meshes or the functional. In that phonon, Sc has 100% of the atoms' mean square displacement. Of the mean square motion between Sc and its nearest neighbours (C), nearly all is across the bonds. There were 3 runs, in which the phonons' mesh, the k-points and the Fermi surface's mesh stood for supercells of the following widths. At 13, 40 and 98 Å, some phonons came out imaginary between the calculated wavevectors, and λ was 0.44. At 15, 46 and 124 Å, a calculated phonon was imaginary, at 2.8i meV. At 15, 62 and 124 Å, the same happened. The last run that gave numbers is the one at 13, 40 and 98 Å.", "The run's numbers follow all the same. They may be far off.", "The DFT code relaxed the crystal again in PBEsol, where its volume is 2.9% smaller. Linear response gave its harmonic phonons and their coupling to the electrons, with spin–orbit coupling, on a mesh that stands for a supercell 13 Å wide. The electrons' smearing of 0.4 eV, with which the phonons were calculated, can hide a weak charge-density wave. For the sums over the Fermi surface, the phonons and their coupling were interpolated onto a much denser mesh.", "By the Boltzmann equation, phonons give a perfect crystal 35.3 μΩ cm at 300 K.", "Carriers, in PBEsol: a plasma energy of 3.94 eV, 0.59 states per eV per atom at the Fermi level, and a root mean square speed of 0.42 × 10⁶ m/s.", "Scattering: λ = 0.44, and λ_tr = 0.55 with each collision counted by how much it turns the current. Half of λ_tr comes from phonons under 17.7 meV. The lifetime, by Drude's formula, is 8.91 fs.", "In μΩ cm, the resistivity is 1207 λ_tr over the square of the plasma energy in eV, times 0.93 for how fully 300 K excites the phonons, and times 0.90 for the rest: the current favours the states that scatter least, and the bands change within kT of the Fermi level. With only the temperature and the phonons' excitation changed, as in Ziman's formula, it rises by 0.378% per K at 300 K, and falls to 5.21 μΩ cm at 77 K, where that formula errs high. Half of the resistivity at 77 K comes from phonons under 13.2 meV.", "The mean free path, weighted by the current, is 3.97 nm. A square wire 8 nm wide along an edge of the cubic cell would have 54.8 μΩ cm, if its walls scatter every electron diffusely. Wires in other directions may differ: in our two tests on cubic metals, they gave up to 7% more in NiAl, and about twice as much in ReO₃.", "By Drude's formula, the resistivity is scaled from the plasma energy on the Fermi surface's mesh to the converged one. The mean free path isn't scaled, and its change with the mesh isn't given. With an eighth of the points on the mesh for the Fermi surface, the resistivity comes out 3% lower, and the wire's differs by 2%. The full mesh's density of states is within 3% of the converged one. These numbers are from the run at 13, 40 and 98 Å. The phonons were calculated directly at none of the wavevectors that would double the primitive cell, so an instability there could be missed. The usual correction of the interpolated phonons, from a finer mesh of k-points, couldn't be had, so they are interpolated plainly, which can put λ a fifth or more off."], "on_the_method": {"known_error": "In our tests on 16 heavy metals it gave 0.6 to 1.3 times the measured resistivities, and typically 0.85 times. Those runs had passed the checks that this one failed."}}, "run_times": {"this_property": ["PBEsol single point, 2 runs (5 atoms): 5 s (5×5×5 k-mesh) and 7 s (11×11×11 k-mesh) on 4 vCPUs (Intel Xeon).", "PBEsol relaxation (5 atoms, 500 k-points, 5 steps): 11 s on 4 vCPUs (Intel Xeon).", "PBEsol+SOC DFPT electron–phonon coupling with its ground state, Boltzmann resistivity and Eliashberg equations (5 atoms, 9×9×9 k-mesh, 3×3×3 q-mesh, 22×22×22 fine k- and q-mesh): 5.8 min on 60 vCPUs (Intel Xeon).", "PBEsol+SOC DFPT electron–phonon coupling with its ground state, Boltzmann resistivity and Eliashberg equations, stopped early after an imaginary phonon, 2 runs (5 atoms, 32-point q-mesh): 2.0 min (864 k-points) and 3.6 min (2,048 k-points) on 60 vCPUs (Intel Xeon).", "Together these used 11 vCPU-hours."]}}